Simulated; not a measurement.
{"formula": "PdAu3", "space_group": "Pm-3m", "property": "relaxed structure and ground state", "method": {"name": "r²SCAN", "program": "VASP 6.6.1", "in_general": "The crystal is relaxed with density functional theory in VASP, a plane-wave PAW code, using r²SCAN, a meta-GGA functional, with spin. DFT starts from a learned potential's guess (PET-MAD or PET-OMat) where that lies near the starting structure, and from the starting structure too where the guess goes far. A few collinear magnetic orders are tried wherever a moment survives, and the relaxation keeps the starting symmetry unless such an order lowers it. All this is at 0 K, for perfectly ordered crystals, without zero-point energy, spin–orbit coupling, a Hubbard U or long-range dispersion forces. VASP gives the energies, forces and stresses, and our own optimiser moves the atoms and the cell, with the stress corrected for the finite cutoff.", "caveats": ["It usually exists as a random alloy. This is an ordered model of it, of the Cu₃Au type."]}, "structure": {"cell": {"a": 4.069}, "sites": [["Pd", "1a", 0, 0, 0], ["Au", "3c", 0, 0.5, 0.5]], "relaxed_in": "r²SCAN", "starting_structure": "a calculated one from the Materials Project", "before_relaxation": {"space_group": "Pm-3m", "cell": {"a": 4.071}, "sites": [["Pd", "1a", 0, 0, 0], ["Au", "3c", 0, 0.5, 0.5]]}}, "values": {"volume_Å3_per_atom": 16.84, "density_g_per_cm3": 17.19, "formation_energy_eV_per_atom": -0.083, "cohesive_energy_eV_per_atom": 3.65, "band_gap_eV": 0.0, "magnetic_order": "none"}, "notes_on_the_results": {"notes": ["Relaxed PdAu₃: space group Pm-3m, 4 atoms in the primitive cell, 16.84 Å³ per atom, 17.19 g/cm³", "Neighbours: Pd has 12 Au at 2.88 Å [cuboctahedron]. Au has 4 Pd at 2.88 Å and 8 Au at 2.88 Å [cuboctahedron].", "Formation energy: −0.083 eV per atom, from fcc Pd (space group Fm-3m, ferromagnetic in r²SCAN, unlike the real metal; the moments lower it by about 10 meV per atom) and fcc Au (space group Fm-3m).", "Cohesive energy: 3.65 eV per atom, from free atoms. The elements' own are Pd 4.09, Au 3.39.", "Magnetism: no moments. No lower state came from starting with parallel spins.", "Band gap (r²SCAN): none, so it is a metal. The density of states at the Fermi level, averaged over about 0.1 eV, is 0.30 per eV per atom."]}, "run_times": {"this_calculation": ["The learned potential PET-MAD, first guess at the structure, which DFT may not use (4 atoms): 17 s on 4 vCPUs (AMD EPYC).", "VASP, r²SCAN single point, 3 runs (4 atoms, light settings): from 38 s (5×5×5 k-mesh, spin-polarised) to 61 s (500 k-points, spin-polarised) on 4 vCPUs (Intel Xeon), summing to 2.5 min.", "The learned potential PET-OMat, finite-difference Hessian to precondition DFT's relaxation, 2 runs (4 atoms): 7 to 11 s each on 4 vCPUs (AMD EPYC).", "VASP, r²SCAN relaxation (4 atoms, 250 k-points, 2 steps): 66 s on 4 vCPUs (Intel Xeon).", "VASP, r²SCAN relaxation (4 atoms, 13×13×13 k-mesh, 2 steps): 72 s on 16 vCPUs (AMD EPYC).", "VASP, r²SCAN single point with band energies (4 atoms, 686 k-points, bands at 78 k-points): 91 s on 4 vCPUs (Intel Xeon).", "Together these used 42 vCPU-minutes."]}}